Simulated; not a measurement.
{"formula": "Cu2GaAlTe4", "space_group": "I-4", "property": "point defect", "of": {"defect": "Si on Al's site"}, "method": {"name": "r²SCAN+rVV10 supercell at one k-point, searched from several starting structures in PBEsol, corrected for its size, and set against HSE06's band edges", "program": "VASP 6.6.1, with our DFT code for the band edges and the permittivity, and pydefect 0.10.1 for the correction", "known_error": "Twenty donors' levels were 0.15 eV from measured ones on average, but the seven deeper than 0.1 eV were 0.4 off and the worst 1.4; formation energies were 0.5 eV off for Schottky and Frenkel pairs, nearly all in halides, and a like calculation of neutral oxygen vacancies was 0.8 eV off."}, "notes": ["Charges from +1 to −3 were calculated, in a supercell of 48 atoms whose images lie 11.2 Å apart. There, at one mean-value k-point, away from Γ, VASP relaxed 14 defect structures with PBEsol, and then, with r²SCAN+rVV10, the best at each charge that the defect held. A relaxation stops, often at its first step in the second functional, once it is predicted to gain under 4 meV more in the first or 8 meV in the second, and that gain is counted. One that runs out of steps may have up to 50 meV left. The size correction (after Kumagai and Oba) uses a static permittivity of 11.4 to 12.0 by axis.", "The remaining notes are on the crystal's structure and ground state.", "r²SCAN+rVV10 puts Cu's and Ag's filled d levels too high, so such a compound's gap is typically 0.6 to 1.1 eV too narrow, and can close.", "With spin–orbit coupling a gap in r²SCAN+rVV10 is usually too narrow, so it needn't be nearer the real one than the gap without."], "caution": "Some of these results are doubtful; see the notes after them.", "structure": {"cell": {"a": 6.009, "c": 11.95}, "sites": [["Cu", "2a", 0, 0, 0], ["Cu", "2c", 0, 0.5, 0.25], ["Ga", "2b", 0, 0, 0.5], ["Al", "2d", 0, 0.5, 0.75], ["Te", "8g", 0.2395, 0.2497, 0.1253]], "relaxed_in": "r²SCAN+rVV10", "starting_structure": "a calculated one from the Open Quantum Materials Database"}, "values": {"stable_charges": null, "transition_levels": null, "formation_energy_with_fermi_level_at_valence_band_top_eV": null, "formation_energy_with_fermi_level_in_mid_gap_eV": null}, "ground_state": {"method": "r²SCAN+rVV10", "program": "our DFT code", "energy_above_hull_meV_per_atom": 1, "magnetic_order": "none"}, "notes_on_the_results": {"notes": ["The band edges are HSE06's, by our DFT code, 1.6 eV apart. Aligned by the mean electrostatic potential, HSE06's valence-band top lies 0.43 eV below r²SCAN+rVV10's, and its conduction-band bottom 0.18 eV above r²SCAN+rVV10's, whose gap is 0.98 eV with the supercell's settings. These values leave out spin–orbit coupling, which narrows the ground state's gap by 0.16 eV. Unless it is said below, a deep level stays put while those edges move, so its depth changes by that edge's shift.", "The defect's levels aren't settled, since at a charge of −3 the whole cell rearranged. Started from the same rearrangement, the perfect supercell gains nothing that matters in PBEsol, so the rearrangement is the defect's own, and reaches too far for this cell.", "The study goes on without counting those runs of the defect, so none of the numbers below is settled. As the Fermi level rises through the gap, the defect's charge goes from +1 to −1. (+1/−1) lies 1.17 eV above the valence-band top and 0.42 eV below the conduction-band bottom. It takes more than one electron at once, but there the charge 0 lies 0.02 eV higher, so near that a negative U isn't shown. A missing state could only deepen the donor level.", "At a charge of +1, it has 4 Te at 2.58 Å, where Al had 4 Te at 2.63 Å. At a charge of −1, it has 2 Cu at 2.64 to 2.69 Å, 3 Te at 2.69 to 2.76 Å and 1 Ga at 3.07 Å, where Al had 4 Te at 2.63 Å (of which 1 Te is now 4.36 Å away), and lies 2.0 Å off the site.", "Formation energy, not settled: 0.81 eV with the Fermi level in mid-gap (0.01 eV at the valence-band top and 0.76 eV at the conduction-band bottom), under the conditions of growth that favour the defect most, with chemical potentials, counted from the elements at 0 K, of −0.02 eV for Si and −1.19 eV for Al, in equilibrium with solid CuGaTe₂ from the Materials Project, solid Cu₄Si from our own calculations, solid Si₂Te₃ from our own calculations and solid Cu₃SiTe₄ from Alexandria.", "At a charge of −1 the defect can capture a hole from the valence-band top, which frees 1.15 eV. Its luminescence isn't settled, since its levels aren't, so these numbers are only for information. The atoms then rearrange, by 12.1 amu^½ Å in mass-weighted distance, and give 0.62 eV to phonons, so the emission peaks at 0.53 eV. An atom moves by 1.5 Å or more, so that distance is too long if a like site lies nearer. By the forces that set off that motion, the phonons' mean energy is 6 meV, and so the Huang–Rhys factor is 105. That makes the band 0.14 eV wide at half its height in the cold, and 0.42 eV at 300 K. The two states' parabolas cross 0.12 eV up, which is the classical barrier to capture without light. Any error in HSE06's gap passes into these energies. This capture is at the level (0/−1), 1.15 eV above the valence-band top and 0.44 eV below the conduction-band bottom. That isn't among the levels above, since the state at a charge of 0 misses being stable by 0.02 eV where it comes nearest. In that state, with one unpaired electron and 74% of the atoms' spin on one Si and four Te, it has 4 Te at 2.67 Å, where Al had 4 Te at 2.63 Å.", "At a charge of −3 at least one starting structure didn't settle, or rearranged the whole cell, and is left out.", "These further numbers aren't settled. Another state at a charge of −3 isn't counted, since the whole cell rearranged. If it is counted, then by r²SCAN+rVV10's own states, at +1, 0, −1 and −3, the uncounted state at a charge of −3 misses being stable by 0.35 eV. At a charge of 0 the search for a trapped electron found one that is bound by 0.42 eV, but only 19% of it lies on its leading atom. The distortion that traps the electron costs 0.24 eV, so that its light would peak at 0.93 eV.", "At a charge of −1 it has moved so far that it is really an interstitial beside a vacancy. Only the nearest neighbours are listed, so longer bonds may be left out."]}, "run_times": {"this_property": ["Our DFT code, r²SCAN single point, 2 runs (8 atoms): 13 s (4×4×4 k-mesh) and 22 s (200 k-points) on 4 vCPUs.", "Our DFT code, r²SCAN single point with band energies, 3 runs (8 atoms): from 12 s (5×5×5 k-mesh, bands at 4 k-points) to 27 s (4×4×4 k-mesh, bands at 62 k-points) on 4 vCPUs (AMD EPYC), summing to 55 s.", "Our DFT code, HSE06 single point with band energies (8 atoms, 75 k-points, bands at 4 k-points): 96 s on 16 vCPUs (AMD EPYC).", "Our DFT code, r²SCAN DFPT Γ-point phonons, permittivity and Born charges with their ground state (8 atoms, 5×5×5 k-mesh, 8×8×8 k-mesh for the density and further k-points of its own for the field's response): 89 s on 16 vCPUs (AMD EPYC).", "pydefect, finite-size charge corrections, 22 runs: 2 to 3 s each on 4 vCPUs, summing to 51 s.", "Its runs, timed or not, include those on the perfect crystal, and any on an element, but not those behind its hull of competing phases."]}}